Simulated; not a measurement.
{"formula": "GeF3", "space_group": "R-3", "property": "spin–orbit splittings at the band edges", "method": {"name": "r²SCAN with spin–orbit coupling", "program": "dft", "known_error": "In our tests on 11 semiconductors with no atom heavier than tellurium, r²SCAN's split-off energies were typically 5% under the measured ones (in Carrier and Wei, arXiv:cond-mat/0403409), while its gaps are usually too narrow, and its spin splittings have had only one test against measurement (Sakano et al., arXiv:1205.3005)."}, "notes": ["The bands, and so the gap, were made self-consistent with spin–orbit coupling, with no atom moved.", "The crystal has an inversion, which with time reversal keeps every level twofold, so no band's spins are split.", "Coordinates of k are in the reciprocal axes of the conventional cell.", "The remaining notes are on the crystal's structure and ground state.", "The gap of a halide in r²SCAN is typically 25 to 35% too narrow, by our tests."], "structure": {"cell": {"a": 5.156, "c": 14.161}, "sites": [["Ge", "3a", 0, 0, 0], ["Ge", "3b", 0, 0, 0.5], ["F", "18f", 0.0084, 0.2897, 0.0738]], "relaxed_in": "r²SCAN", "starting_structure": "a calculated one from the Open Quantum Materials Database"}, "values": {"r²SCAN_gap_without_the_coupling_eV": 4.8, "r²SCAN_gap_with_the_coupling_eV": 4.79, "valence_top_at": "near k = (0, 0.4, 1.29)", "conduction_bottom_at": "zone-boundary point k = (0.5, 0, 0.5)", "valence_spin_splitting_meV": 0, "valence_spin_splitting_coefficient_α_eV_Å": 0, "conduction_spin_splitting_meV": 0, "conduction_spin_splitting_coefficient_α_eV_Å": 0}, "ground_state": {"method": "r²SCAN", "program": "dft", "energy_above_hull_meV_per_atom": 14, "magnetic_order": "none"}, "notes_on_the_results": {"notes": ["Without the coupling, neither edge is a threefold level that lies clear of the other bands, so no split-off energy is given.", "The remaining notes are on the crystal's structure and ground state.", "The crystal's relaxation began in space group P-1 with 8 atoms in the primitive cell, and ended within 0.03 Å of the higher symmetry of space group R-3."]}, "run_times": {"this_property": ["r²SCAN+SOC single point with band energies (8 atoms, 100 k-points, with a search for the band edges over many further k-points): 8 s on 16 vCPUs (AMD EPYC)."]}}